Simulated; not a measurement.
{"formula": "Sr4Bi3", "space_group": "I-43d", "property": "Bader charges", "method": {"name": "r²SCAN+rVV10, with Bader's analysis of the density", "program": "our DFT code", "known_error": "In our tests on over 100 crystals, our DFT code's and VASP's mean charges of an element differed by 0.01 e in the median, and by about 0.3 e at most, in perchlorates, where our DFT code's match a calculation with all the electrons."}, "notes": ["A Bader charge is not an oxidation state: in a salt it's usually smaller, and in an alloy it also counts how the atoms share the space.", "Our own script averages the atoms' charges, and gives any maximum of the density on a bond between two like atoms of a non-metal or metalloid to those atoms.", "Electrons between the atoms, as in an electride, count as an atom's unless the density has a maximum there.", "The values leave out spin–orbit coupling.", "The remaining notes are on the crystal's structure and ground state.", "A real form can lie above another if it is made at high pressure or temperature. DFT can also misrank two forms, as r²SCAN puts rutile above anatase, and hcp Co above bcc."], "caution": "The crystal's structure or ground state is in some doubt; see the notes after the results.", "structure": {"cell": {"a": 10.104}, "sites": [["Sr", "16c", 0.0731, 0.0731, 0.0731], ["Bi", "12a", 0.375, 0, 0.25]], "relaxed_in": "r²SCAN+rVV10", "starting_structure": "a measured one from the Crystallography Open Database"}, "values": {"mean_charges_e": {"Sr": 1.35, "Bi": -1.81}, "mean_basin_volumes_Å3": {"Sr": 22.1, "Bi": 56.5}}, "ground_state": {"method": "r²SCAN+rVV10", "program": "our DFT code", "energy_above_hull_meV_per_atom": 22, "magnetic_order": "none"}, "notes_on_the_results": {"notes": ["The remaining notes are on the crystal's structure and ground state.", "The crystal lies 22 meV per atom above another structure of this formula, one built by analogy with a form of Sr₄As₃, in space group Pbam.", "Spin–orbit coupling takes the ground state's density of states at the Fermi level from 0.81 to 0.40 per eV per atom. So large a change may come from a sharp peak, and is then unreliable."]}, "run_times": {"this_property": ["Our DFT code, r²SCAN+rVV10 single point with Bader charges (14 atoms, 6×6×6 k-mesh): 41 s on 4 vCPUs (AMD EPYC)."]}}